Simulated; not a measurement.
{"material": "amorphous As₄₂Se₅₈", "family": "selector and phase-change alloys", "design": {"base": "Se", "second": "As", "second_percent": 42, "third": null, "third_percent": 0, "fourth": null, "fourth_percent": 0}, "nominal_atomic_percent": {"As": 42.0, "Se": 58.0}, "method": "One cell of this glass, which learned potentials quenched from the melt and DFT then relaxed. One cell's values scatter about the glass's. The melts were cooled under a load, which was chosen to bring six trial glasses near their measured densities. So fast a quench leaves more disorder than a real glass has, and the composition may really crystallise or unmix. VASP then calculated the cells in r²SCAN+rVV10 at one k-point, without spin. A cell counts as relaxed if no force is over 0.15 eV/Å. A learned potential proposes how the ions follow a strain or a field, and directions in which it slides are pinned. That can leave one cell's modulus a fifth too high. The moduli are Voigt's averages, an upper bound. Neighbours are counted within 0.4 Å of the sum of their covalent radii but not across four-membered rings, and their means are over the atoms. The mean bond length averages each kind of bond's median. The formation energy is from the elements' crystals and molecules, whose runs had their own cutoff and k-meshes, with no correction. The electrons' responses are plain r²SCAN's. The spectrum is of independent electrons on a finer mesh, with the empty bands raised by HSE06's shift. Tauc's line is fitted where α is 100,000 to 400,000 per cm. The index is at 1550 nm, from that spectrum alone. The index leaves out the defects' absorption, below the Tauc gap or under 0.25 eV in r²SCAN. A nearly gapless cell's index can be a fifth from the others'.", "check_against_measurements": {"summary": "Against measurements on chalcogenide films and glasses, this method's mean error, and its root-mean-square error in a change, were: density 3% low and 4% (32 cases, and 1 with no value); Young's modulus 14% low and 20% (32 cases); index 7% high and 11% (18 cases); dielectric constant κ 4% high and 24% (8 cases, and 2 with no value); Tauc gap 22% low and 29% (27 cases). Over amorphous materials of all sorts, they were 1% high and 2% for 50 bond lengths, and 1% high and 13% for 53 coordination numbers. Between like materials the Tauc gap did no better than predicting no change. There were too few cases to judge dielectric constant κ. No formation energy or thermal conductivity was compared.", "properties": {"density": {"bar": "met", "least_change_taken_as_resolved": "10%"}, "Young's modulus": {"bar": "missed, with an error in a change of 20%, against a bar of 13% and 44% for predicting no change", "least_change_taken_as_resolved": "22%"}, "refractive index": {"bar": "missed, with an error in a change of 11%, against a bar of 3.5% and 22% for predicting no change", "least_change_taken_as_resolved": "13%"}, "mean bond length": {"bar": "missed, with an error in a change of 2.7% among films, against a bar of 2% and 22% for predicting no change", "least_change_taken_as_resolved": "4%"}, "mean coordination number": {"bar": "missed, with an error in a change of 13% (15% among films), against a bar of 10% and 69% for predicting no change", "least_change_taken_as_resolved": "17%"}}, "failed": {"Tauc gap, between like materials": "an error in a change of 29%, against a bar of 9% and 24% for predicting no change"}}, "atoms_in_the_cell": {"As": 42, "Se": 58}, "density_g_per_cm3": 4.504, "youngs_modulus_gpa": 17.264, "mean_coordination": 2.42, "mean_bond_length_angstrom": 2.43, "formation_energy_ev_per_atom": -0.034, "static_dielectric_constant": 12.299, "refractive_index": 2.933, "tauc_gap_ev": 1.558, "bulk_modulus_gpa": 13.788, "shear_modulus_gpa": 6.684, "electronic_dielectric_constant": 8.73, "hse06_gap_between_levels_at_gamma_ev": 0.804, "failures": [], "structure_from_the_learned_potential": {"cubic_cell_side_angstrom": 14.238, "positions_angstrom": {"As": [[6.448, 5.621, 12.415], [10.134, 2.845, 4.024], [0.547, 2.782, 3.994], [5.883, 13.985, 1.862], [7.341, 1.489, 6.167], [14.048, 7.586, 6.672], [6.263, 1.067, 13.177], [9.079, 2.192, 0.928], [1.697, 13.83, 10.421], [5.005, 8.752, 6.217], [13.116, 8.949, 0.923], [4.016, 13.476, 7.608], [9.653, 4.111, 7.653], [6.868, 7.322, 9.157], [6.463, 9.106, 0.904], [5.855, 12.301, 4.889], [9.266, 9.6, 12.07], [2.866, 5.33, 7.611], [0.996, 8.225, 12.234], [3.502, 2.734, 4.748], [2.551, 9.696, 0.934], [3.757, 4.233, 0.321], [11.226, 11.384, 3.185], [13.613, 7.422, 9.132], [9.678, 9.158, 0.265], [8.504, 12.855, 11.869], [10.191, 7.605, 7.987], [0.622, 10.964, 3.915], [10.869, 2.216, 10.454], [12.923, 14.116, 12.187], [12.953, 6.233, 3.441], [12.552, 5.307, 11.755], [7.486, 0.61, 9.604], [13.388, 1.364, 0.847], [3.071, 5.756, 11.334], [4.001, 5.114, 4.099], [9.508, 4.565, 12.978], [0.353, 14.223, 6.896], [11.313, 13.789, 5.515], [7.122, 6.886, 3.76], [5.733, 12.039, 8.734], [10.699, 6.042, 4.661]], "Se": [[6.822, 10.372, 5.951], [10.454, 6.514, 11.867], [1.016, 11.462, 1.546], [5.031, 4.384, 10.895], [4.812, 6.357, 14.042], [1.906, 4.461, 13.014], [8.271, 3.73, 5.613], [9.466, 4.247, 2.198], [8.26, 10.618, 1.539], [6.152, 4.757, 3.106], [11.673, 4.85, 6.509], [0.923, 5.509, 6.203], [9.115, 0.903, 3.007], [2.475, 4.998, 2.208], [11.706, 3.552, 13.231], [0.034, 12.324, 11.308], [3.107, 2.968, 7.101], [6.782, 2.829, 0.518], [6.435, 7.858, 11.488], [2.549, 9.981, 12.775], [9.867, 11.833, 5.126], [7.881, 12.995, 8.112], [1.043, 1.052, 2.349], [10.209, 8.2, 5.623], [2.418, 12.145, 8.846], [13.007, 9.08, 12.721], [6.318, 6.741, 6.054], [1.666, 4.744, 9.643], [12.442, 13.441, 0.249], [12.675, 12.763, 7.202], [6.279, 2.183, 8.163], [1.017, 7.843, 1.147], [4.822, 8.486, 8.619], [12.617, 13.347, 3.509], [13.399, 1.819, 5.822], [11.861, 9.088, 8.898], [4.329, 0.118, 0.102], [1.051, 8.943, 9.904], [5.155, 11.846, 2.552], [0.368, 1.434, 12.995], [3.578, 12.201, 5.601], [7.219, 10.868, 11.886], [1.635, 9.177, 6.595], [12.232, 4.061, 9.717], [10.251, 1.797, 8.1], [8.118, 7.339, 0.581], [12.788, 9.736, 4.073], [8.435, 9.096, 8.672], [10.55, 11.677, 12.264], [5.408, 8.368, 2.959], [1.817, 8.856, 4.267], [8.726, 3.176, 11.155], [12.007, 6.785, 1.289], [5.507, 13.719, 10.539], [5.557, 1.46, 4.533], [0.426, 1.119, 9.033], [12.914, 3.852, 2.852], [7.841, 13.727, 14.166]]}}, "structure_relaxed_by_dft": {"cubic_cell_side_angstrom": 14.176, "positions_angstrom": {"As": [[6.417, 5.478, 12.397], [10.062, 2.744, 3.903], [0.574, 2.766, 4.083], [4.087, 13.94, 2.03], [7.455, 1.589, 6.283], [14.15, 7.637, 6.573], [6.104, 0.989, 12.998], [8.856, 2.074, 0.82], [1.779, 13.945, 10.377], [5.01, 8.64, 6.11], [13.074, 8.95, 0.884], [4.113, 13.436, 7.525], [9.809, 4.136, 7.671], [6.891, 7.256, 9.108], [6.379, 9.211, 0.971], [5.763, 12.246, 4.553], [9.29, 9.532, 12.141], [2.974, 5.146, 7.666], [0.996, 8.167, 12.056], [3.63, 2.578, 4.741], [2.558, 9.521, 0.88], [3.695, 4.171, 0.395], [11.086, 11.315, 3.201], [13.577, 7.457, 8.998], [9.659, 9.134, 0.422], [8.404, 12.75, 11.854], [10.155, 7.643, 7.866], [0.635, 11.042, 3.716], [10.914, 2.317, 10.509], [12.894, 13.971, 12.17], [13.028, 6.291, 3.437], [12.626, 5.244, 11.903], [7.476, 0.547, 9.624], [13.274, 1.303, 0.995], [3.064, 5.691, 11.367], [4.084, 5.005, 4.153], [9.494, 4.575, 12.986], [0.362, 0.117, 6.945], [11.252, 13.675, 5.6], [7.142, 6.816, 3.666], [5.823, 11.882, 8.498], [10.798, 5.984, 4.614]], "Se": [[6.693, 10.423, 5.919], [10.572, 6.527, 12.024], [0.971, 11.304, 1.289], [4.932, 4.189, 10.987], [4.817, 6.268, 14.031], [1.805, 4.508, 13.079], [8.412, 3.823, 5.629], [9.431, 4.152, 2.095], [8.215, 10.608, 1.689], [6.184, 4.645, 3.087], [11.806, 4.971, 6.536], [1.148, 5.576, 6.13], [8.941, 0.854, 2.92], [2.515, 5.02, 2.304], [11.651, 3.474, 13.237], [0.368, 12.336, 11.502], [2.978, 2.785, 7.048], [6.555, 2.687, 0.482], [6.296, 7.717, 11.4], [2.726, 9.736, 12.642], [9.861, 11.678, 5.231], [7.876, 13.03, 7.901], [1.065, 1.019, 2.426], [10.092, 8.143, 5.472], [2.398, 12.238, 8.769], [13.03, 9.163, 12.606], [6.37, 6.674, 5.974], [1.636, 4.732, 9.628], [12.327, 13.362, 0.306], [12.791, 12.607, 7.092], [6.415, 2.335, 8.272], [0.955, 7.704, 1.07], [4.816, 8.317, 8.524], [12.416, 13.332, 3.479], [13.213, 1.81, 5.781], [11.84, 9.137, 8.701], [4.026, 14.174, 13.9], [0.977, 9.054, 9.813], [4.866, 11.617, 2.395], [0.183, 1.559, 12.994], [3.529, 12.345, 5.443], [7.174, 10.677, 11.948], [1.674, 9.354, 6.535], [12.291, 4.139, 9.76], [10.407, 1.838, 8.132], [7.982, 7.385, 0.538], [12.791, 9.722, 3.964], [8.404, 9.095, 8.64], [10.514, 11.622, 12.207], [5.383, 8.304, 3.002], [1.929, 9.032, 4.22], [8.761, 3.343, 11.047], [11.916, 6.781, 1.359], [5.532, 13.509, 10.408], [5.745, 1.405, 4.595], [0.199, 1.16, 9.115], [13.008, 3.908, 2.822], [7.697, 13.646, 14.011]]}}, "run_times": ["melt and quench on a learned NEP in LAMMPS, and an anneal on PET-MAD-S 1.6, 6 runs (100 atoms): 888 to 1,124 s each on 4 vCPUs (AMD EPYC).", "r²SCAN+rVV10 relaxation in VASP, 6 runs (100 atoms): 421 to 1,411 s each on 16 vCPUs (AMD EPYC, Intel Xeon).", "r²SCAN response to a field in VASP, 3 runs (100 atoms): 1,342 to 3,246 s each on 16 vCPUs (AMD EPYC).", "r²SCAN+rVV10 force constants in VASP, 3 runs (100 atoms): 529 to 800 s each on 16 vCPUs (AMD EPYC).", "r²SCAN+rVV10 elastic constants in VASP, 6 runs (100 atoms): 658 to 984 s each on 16 vCPUs (AMD EPYC, Intel Xeon).", "HSE06 levels in VASP, 4 runs (100 atoms): 150 to 220 s each on 16 vCPUs (AMD EPYC).", "r²SCAN optical spectrum in VASP, 4 runs (100 atoms): 362 to 926 s each on 16 vCPUs (AMD EPYC, Intel Xeon).", "r²SCAN response to a field in VASP, with no result: 5,145 s on 16 vCPUs (AMD EPYC)."]}